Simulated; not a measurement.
{"formula": "La6NiRhIr2", "space_group": "R3", "property": "plasma frequency and Fermi velocity", "method": {"name": "r²SCAN", "program": "The DFT code and BoltzTraP2 26.3.1", "known_error": "In our tests on 28 metals, its plasma frequencies missed the measured ones by 13% in the median and were mostly too high, most of all in the magnets Fe and FeSn, at 1.7 and 2.6 times the measured."}, "notes": ["BoltzTraP2 interpolated the bands from 980 irreducible k-points. The sums over the Fermi surface are at 300 K, without spin–orbit coupling. The plasma frequency is Drude's, unscreened. All electrons are taken to have one mean free path λ, which isn't calculated. Correlations that make electrons heavier are left out."], "values": {"plasma_frequency_eV": 2.3, "rms_fermi_velocity_1e5_m_per_s": 2.82, "resistivity_times_mean_free_path_1e-16_ohm_m2": 28.1, "lowest_plasma_frequency_eV": 2.25, "highest_plasma_frequency_eV": 2.4, "resistivity_times_mean_free_path_along_best_axis_1e-16_ohm_m2": 26.9, "resistivity_times_mean_free_path_along_worst_axis_1e-16_ohm_m2": 28.8}, "structure": {"cell": {"a": 7.188, "c": 19.744}, "sites": [["La", "9b", 0.0016, 0.3368, 0], ["La", "9b", 0.004, 0.6686, 0.8342], ["Ni", "3a", 0, 0, 0.4258], ["Rh", "3a", 0, 0, 0.9204], ["Ir", "3a", 0, 0, 0.0802], ["Ir", "3a", 0, 0, 0.5809]], "relaxed_in": "r²SCAN", "starting_structure": "a calculated one from the Alexandria database"}, "ground_state": {"method": "r²SCAN", "program": "dft", "energy_above_hull_meV_per_atom": 44, "magnetic_order": "none"}, "notes_on_the_results": {"notes": ["The plasma frequency is 2.25 eV in the ab plane and 2.40 along c, with a root mean square of 2.30. On their own k-mesh, these sums have 0.75 states per eV and atom at the Fermi level.", "The resistivity times λ is 28.8 × 10⁻¹⁶ Ω m² in the ab plane and 26.9 along c, with a harmonic mean of 28.1."]}, "run_times": {"this_property": ["r²SCAN single point with band energies, 7 runs (10 atoms, 196 k-points): from 23 s (bands at 56 k-points) to 84 s (bands at 980 k-points) on 16 vCPUs (AMD EPYC), summing to 6.1 min.", "BoltzTraP2, band interpolation and Boltzmann transport, 4 runs (10 atoms, 7 bands): from 2 s (56 irreducible k-points) to 6 s (980 irreducible k-points) on 4 vCPUs (AMD EPYC), summing to 14 s.", "Together these used 99 vCPU-minutes."]}}